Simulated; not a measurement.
{"reaction": "Hf(NMe2)2(OH)2 → Hf(NMe2)2(OH) + OH", "what": "Loss of OH from bis(dimethylamido)dihydroxohafnium as a radical, in the gas", "ligands": {"NMe2": "dimethylamido", "OH": "hydroxo"}, "about": "Each species is calculated as one uncharged molecule in vacuum, in its lowest form found, whatever its form in a real solid, liquid or vapour. Molecules are chosen to fill series, and some have never been made.", "series": ["Loss of OH from M(NMe2)2(OH)2 as a radical, in the gas", "Loss of X from Hf(NMe2)2X2 as a radical, in the gas", "Loss of OH from Hf(OH)2Z2 as a radical, in the gas", "Loss of OH from Hf(OH)ₙ(NMe2)₄₋ₙ as a radical, in the gas"], "method": {"program": "The DFT code, in Gaussian basis sets, with all electrons and scalar relativity (X2C).", "structures": "Shapes, conformers and spins were searched with the learned potential OrbMol-v2. The lowest few of each spin were then relaxed in PBE0-D3(BJ), which also gave the harmonic vibrations. That used x2c-TZVPPall on C and H, and the energies' basis on other atoms.", "energies": "Single points on those structures, each with a search for lower electronic states, in x2c-TZVPPall (quadruple zeta from K on) with added diffuse functions, and with no counterpoise correction. Open shells are unrestricted, and so is a singlet where that lowers it. Each species has the spin that is lowest in ωB97M-V, which is the main method. ωB97M(2) is a double hybrid. Its second-order term can fail badly for a partly filled d shell, above all in the first row.", "CCSD(T)": "On restricted Hartree–Fock orbitals, in x2c-TZVPPall, plus MP2's change on going to x2c-QZVPPall with added diffuse functions. Hf to Hg instead have cc-pwCVTZ-PP and cc-pwCVQZ-PP, with core potentials. The valence is correlated, with any shells just under it, and the rest is frozen. It isn't extrapolated to a complete basis.", "thermal_terms": "An ideal gas at 1 bar, of rigid rotors with PBE0-D3(BJ)'s unscaled harmonic vibrations. The entropy of modes under about 100 cm⁻¹ is damped by Grimme's formula. Only one conformer counts, so entropies and free energies of floppy molecules are rough. All the methods share these terms, and the spin–orbit shift.", "charges_and_bond_orders": "Intrinsic charges and spin populations come from the DFT code's own form of intrinsic atomic orbitals, and bond orders are Wiberg–Mayer indices in similar orbitals.", "spin_orbit_coupling": "Its shift is that of self-consistent two-component PBE0, in a triple-zeta basis with spin–orbit core potentials on heavy atoms. A light degenerate radical has its first-order lowering instead, and a free F, Cl or Br atom has its hydride's shift plus that lowering (an atom's from the DFT code's built-in PBE atom)."}, "check_against_measurements": "This reaction counts as unchecked, as the check had too few cases like it. On 30 measured transition metals' bond enthalpies (nearly all to F, Cl or methyl, and none of them to Zr or Hf), ωB97M-V is off by a mean of 18 kJ/mol (4.8%), and passes the marks that were set beforehand.", "check_of_the_search": "Of 139 random reactions that were searched again, with 2.5 times the effort and other random starts, 0 of 263 species and 2 of 32 saddles came out over 4 kJ/mol lower. The largest fall in a barrier was 41 kJ/mol (13%). The reaction enthalpies moved by a mean of 0.1 kJ/mol (0.04%). That leaves out 1 whose repeat hadn't ended.", "products_less_reactants": {"enthalpy_at_298_K_kJ_per_mol": {"ωB97M-V": 550.6, "PBE0-D3(BJ)": 527.8, "r²SCAN-D4": 529.5, "ωB97M(2)": 547.5, "CCSD(T)": 550.6}, "agreement": "The 5 values agree on its sign. They span 23 kJ/mol, or 4% of ωB97M-V's.", "its_parts_kJ_per_mol": {"ωB97M-V electronic energy": 558.8, "spin–orbit shift": -0.9, "PBE0-D3(BJ) zero-point energy": -10.4, "heating to 298 K": 3.1}, "PBE0-D3(BJ)_entropy_at_298_K_J_per_mol_K": 149, "ωB97M-V_Gibbs_energy_at_1_bar_kJ_per_mol": {"298 K": 506, "500 K": 476, "700 K": 447}, "D3(BJ)_dispersion's_part_of_PBE0's_value_kJ_per_mol": 6.7}, "the_broken_bond_in_PBE0-D3(BJ)": {"ligand": "OH", "distances_Å": {"Hf–O": 1.936}, "bond_order": 0.99, "relaxed_force_constant_N_per_m": 316, "ligand's_intrinsic_charge_e": -0.41, "ligand's_Bader_charge_e": -0.69, "electronic_energy_to_part_the_unrelaxed_fragments_kJ_per_mol": 565, "their_relaxation_afterwards_kJ_per_mol": {"the rest": -28, "the ligand": -1}}, "ceilings_on_the_rate": {"method": "A rough ceiling, as no path was searched: the equilibrium constant, times the rate at which the two products would rejoin if every collision of hard spheres 5 Å across did so, and at most kT/h. A barrier to rejoining, a change of spin or the need to line up makes the real rate lower, perhaps by powers of ten. It's the forward rate alone, in the high-pressure limit, so a small molecule at a reactor's pressure can be far slower, and a surface far faster. The rates aren't checked against measurements, and an error of 10 kJ/mol changes one 8-fold at 300 °C. The methods share their entropies, whose error can be tenfold too, and isn't in the spread.", "200 °C": {"log10_of_the_rate_per_s": {"ωB97M-V": -43.0, "PBE0-D3(BJ)": -40.5, "r²SCAN-D4": -40.7, "ωB97M(2)": -42.7, "CCSD(T)": -43.0}, "spread_across_methods_in_powers_of_ten": 2.5, "in_ωB97M-V": {"set_by": "the products' parting", "ΔH_kJ_per_mol": 549, "log10_of_the_prefactor_of_exp(−ΔH/RT)_per_s": 17.6}}, "300 °C": {"log10_of_the_rate_per_s": {"ωB97M-V": -32.5, "PBE0-D3(BJ)": -30.4, "r²SCAN-D4": -30.6, "ωB97M(2)": -32.2, "CCSD(T)": -32.5}, "spread_across_methods_in_powers_of_ten": 2.1, "in_ωB97M-V": {"set_by": "the products' parting", "ΔH_kJ_per_mol": 549, "log10_of_the_prefactor_of_exp(−ΔH/RT)_per_s": 17.5}}, "400 °C": {"log10_of_the_rate_per_s": {"ωB97M-V": -25.1, "PBE0-D3(BJ)": -23.3, "r²SCAN-D4": -23.5, "ωB97M(2)": -24.9, "CCSD(T)": -25.1}, "spread_across_methods_in_powers_of_ten": 1.8, "in_ωB97M-V": {"set_by": "the products' parting", "ΔH_kJ_per_mol": 548, "log10_of_the_prefactor_of_exp(−ΔH/RT)_per_s": 17.4}}}, "species": [{"species": "Hf(NMe2)2(OH)2", "name": "bis(dimethylamido)dihydroxohafnium", "formula": "C4H14HfN2O2", "spin": "singlet", "starts_relaxed": {"by the learned potential": 32, "by DFT, until clearly higher": 1}, "in_PBE0-D3(BJ)": {"bonds_to_the_centre": [{"ligand": "NMe2", "count": 2, "distances_Å": {"Hf–N": 2.031}, "bond_order": 0.94, "relaxed_force_constant_N_per_m": 309, "ligand's_intrinsic_charge_e": -0.36}, {"ligand": "OH", "count": 2, "distances_Å": {"Hf–O": 1.936}, "bond_order": 0.99, "relaxed_force_constant_N_per_m": 316, "ligand's_intrinsic_charge_e": -0.41}], "angles_degrees": {"N–Hf–N": [106], "N–Hf–O": [105, 106, 114], "O–Hf–O": [112]}, "centre's_charge_e": {"intrinsic": 1.53, "Bader": 2.58}, "dipole_moment_D": 0.25, "highest_filled_level_eV": -5.83, "orbital_gap_eV": 5.46, "zero_point_energy_kJ_per_mol": 491.8, "entropy_at_298_K_J_per_mol_K": 524, "strongest_harmonic_infrared_bands_[cm⁻¹,km/mol]": [[362, 190], [992, 202], [2968, 463], [3000, 213], [4014, 324]], "atoms_Å": "Hf 0.000 0.000 0.000; C -1.677 -2.172 -1.469; N -0.414 -1.495 -1.311; C 0.582 -1.983 -2.234; H -2.095 -2.028 -2.476; H -1.574 -3.256 -1.315; H -2.408 -1.803 -0.747; H 0.758 -3.061 -2.105; H 1.539 -1.477 -2.082; H 0.284 -1.825 -3.280; C 2.932 0.455 0.967; N 1.816 -0.441 0.793; C 2.104 -1.768 1.283; H 3.827 0.089 0.443; H 2.697 1.446 0.572; H 3.204 0.570 2.026; H 1.256 -2.440 1.120; H 2.327 -1.769 2.360; H 2.972 -2.208 0.770; O -1.445 -0.033 1.288; H -1.733 -0.014 2.194; O 0.206 1.735 -0.834; H 0.081 2.292 -1.595"}}, {"species": "Hf(NMe2)2(OH)", "name": "bis(dimethylamido)(hydroxo)hafnium", "formula": "C4H13HfN2O", "spin": "doublet", "⟨S²⟩_in_ωB97M-V": 0.752, "starts_relaxed": {"by the learned potential": 32, "by DFT, until clearly higher": 1}, "in_PBE0-D3(BJ)": {"bonds_to_the_centre": [{"ligand": "NMe2", "count": 2, "distances_Å": {"Hf–N": 2.016}, "bond_order": 1.04, "relaxed_force_constant_N_per_m": 315, "ligand's_intrinsic_charge_e": -0.31}, {"ligand": "OH", "count": 1, "distances_Å": {"Hf–O": 1.929}, "bond_order": 1.04, "relaxed_force_constant_N_per_m": 328, "ligand's_intrinsic_charge_e": -0.4}], "angles_degrees": {"N–Hf–N": [122], "N–Hf–O": [114, 123]}, "centre's_charge_e": {"intrinsic": 1.05, "Bader": 1.93}, "centre's_intrinsic_spin_population": 1.05, "dipole_moment_D": 0.88, "highest_filled_level_eV": -4.17, "orbital_gap_eV": 3.07, "zero_point_energy_kJ_per_mol": 458.8, "entropy_at_298_K_J_per_mol_K": 489, "strongest_harmonic_infrared_bands_[cm⁻¹,km/mol]": [[329, 140], [986, 207], [2977, 419], [3016, 148], [4008, 162]], "atoms_Å": "Hf 0.000 0.000 0.000; C -1.575 -1.942 -1.815; N -1.531 -1.164 -0.602; C -2.742 -1.309 0.173; H -0.647 -1.840 -2.386; H -1.709 -3.012 -1.605; H -2.399 -1.628 -2.470; H -2.913 -2.355 0.461; H -3.624 -0.975 -0.391; H -2.691 -0.716 1.090; C 1.985 -0.199 -2.445; N 1.663 0.268 -1.122; C 2.739 1.054 -0.560; H 2.875 -0.843 -2.444; H 2.186 0.637 -3.130; H 1.161 -0.776 -2.871; H 3.668 0.473 -0.477; H 2.488 1.405 0.447; H 2.955 1.942 -1.170; O -0.270 0.852 1.710; H 0.076 1.423 2.389"}}, {"species": "OH", "name": "hydroxyl radical", "formula": "HO", "smiles": "[OH]", "spin": "doublet", "⟨S²⟩_in_ωB97M-V": 0.753}], "run_times": ["search over shapes, conformers and spins, with the learned potential OrbMol-v2, 3 runs (2 to 23 atoms): 14 to 187 s each on 4 vCPUs (AMD EPYC, Intel Xeon).", "PBE0-D3(BJ) relaxations and vibrations, in the DFT code, 2 runs (21 to 23 atoms): 477 to 687 s each on 8 vCPUs (AMD EPYC).", "single points in four functionals, with PBE0's charges and bond orders, in the DFT code, 2 runs (21 to 23 atoms): 260 to 393 s each on 8 vCPUs (AMD EPYC).", "PBE0-D3(BJ) relaxations and vibrations, in the DFT code (2 atoms): 5 s on 4 vCPUs (AMD EPYC).", "single points in four functionals, with PBE0's charges and bond orders, in the DFT code (2 atoms): 8 s on 4 vCPUs (AMD EPYC).", "PBE0 single points without and with spin–orbit coupling, in the DFT code, 2 runs (21 to 23 atoms): 23 to 105 s each on 8 vCPUs (AMD EPYC).", "CCSD(T) in a triple-zeta basis, and MP2 in a quadruple-zeta one, in the DFT code (23 atoms): 27 s on one H200.", "CCSD(T) in a triple-zeta basis, and MP2 in a quadruple-zeta one, in the DFT code (21 atoms): 90 s on one H100.", "PBE0 single points without and with spin–orbit coupling, in the DFT code (2 atoms): 4 s on 4 vCPUs (AMD EPYC).", "CCSD(T) in a triple-zeta basis, and MP2 in a quadruple-zeta one, in the DFT code (2 atoms): 3 s on 4 vCPUs (AMD EPYC).", "PBE0-D3(BJ) single points of the two unrelaxed fragments, in the DFT code (21 atoms): 27 s on 8 vCPUs (AMD EPYC)."]}